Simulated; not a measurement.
{"formula": "Mg2InIrO6", "space_group": "R3", "property": "magnetic ordering temperature, exchange couplings and magnons", "method": {"name": "r²SCAN linear response, with a classical Monte Carlo", "program": "The DFT code and UppASD 6.0.2"}, "notes": ["These values belong to the calculated collinear order, which may well not be the real one, and another order would have others.", "The spins are turned slightly, with all the electrons free to relax, and the energy is mapped on E = −Σ J e·e over pairs of unit vectors, so a positive J favours parallel spins.", "The model leaves out anisotropy, which can hold a collinear order against a small gain.", "The Curie–Weiss temperature is much rougher than an ordering temperature, and can have the wrong sign where couplings compete.", "A coupling's neighbours are the number of such pairs that an atom of its first site has, on average.", "With the same couplings, quantum spins S would have mean-field and Curie–Weiss temperatures (S + 1)/S times as large as these classical ones.", "An element's sites are numbered as they come in the structure.", "The values leave out spin–orbit coupling.", "The remaining notes are on the crystal's structure and ground state.", "The magnetic orders were compared without spin–orbit coupling, which is strong on Ir, and can change which is lowest.", "r²SCAN can choose the wrong magnetic order, or give one to a crystal that really has none."], "caution": "Some of these results are doubtful; see the notes after them.", "structure": {"cell": {"a": 5.22, "c": 14.03}, "sites": [["Mg", "3a", 0, 0, 0], ["Mg", "3a", 0, 0, 0.4927], ["In", "3a", 0, 0, 0.209], ["Ir", "3a", 0, 0, 0.6963], ["O", "9b", 0.0121, 0.7154, 0.6049], ["O", "9b", 0.0256, 0.3394, 0.7658]], "relaxed_in": "r²SCAN", "starting_structure": "a calculated one from the Alexandria database"}, "values": {"neel_temperature_K": null, "mean_field_temperature_K": null, "curie_weiss_temperature_K": -4.8, "model_keeps_the_order": false, "magnon_bandwidth_meV": null, "mean_spins_with_what_they_induce_μB": {"Ir": 1.93}, "chief_couplings": [{"pair": "Ir–Ir", "distance_Å": 5.22, "neighbours": 2, "spins": "opposed", "J_meV": -5.14}, {"pair": "Ir–Ir", "distance_Å": 5.22, "neighbours": 4, "spins": "half opposed", "J_meV": 2.84}, {"pair": "Ir–Ir", "distance_Å": 5.56, "neighbours": 2, "spins": "parallel", "J_meV": 1.6}, {"pair": "Ir–Ir", "distance_Å": 5.56, "neighbours": 4, "spins": "half opposed", "J_meV": -1.04}, {"pair": "Ir–Ir", "distance_Å": 9.24, "neighbours": 2, "spins": "parallel", "J_meV": -0.43}, {"pair": "Ir–Ir", "distance_Å": 9.24, "neighbours": 4, "spins": "half opposed", "J_meV": -0.16}, {"pair": "Ir–Ir", "distance_Å": 9.24, "neighbours": 6, "spins": "33% opposed", "J_meV": 0.03}]}, "ground_state": {"method": "r²SCAN", "program": "dft", "energy_above_hull_meV_per_atom": 74, "magnetic_order": "antiferromagnetic"}, "notes_on_the_results": {"notes": ["In this calculation it is an insulator, with a gap of 0.34 eV. That is judged on a k-mesh, between whose points so narrow a gap may close. The moments on O1 (0.11 μB) and O2 (0.26 μB) count as induced, and not as spins. Induced moments are by Hirshfeld's partitioning.", "All of one atom's couplings add up to: Ir +15.6 meV. In such a sum each counts as positive where it favours this order. The model fades them out between 7 and 14 Å, and each sum is of the faded ones, though the chief couplings are given whole. Pairs that the crystal's symmetry relates have different couplings in this order, which no Heisenberg model on a rigid lattice would give. One cause may be that the order strains the cell, so that the pairs' lengths differ from those listed by up to 0.05 Å. The couplings are therefore averaged, and then add up to: Ir −0.62 meV. In the model, parallel spins lie 0.31 meV per spin above this order, with the structure held.", "Cooled in UppASD, the model ends in another collinear order, 1.9 meV per spin below this order. In that state the Ir–Ir pairs at 5.22 Å that are opposed in this order have a mean cosine of +1.00, and the Ir–Ir pairs at 9.24 Å that are parallel in this order have a mean cosine of −1.00. That is for the averaged couplings. With those that were calculated, a small turn lowers this order's energy.", "In a classical Monte Carlo (UppASD) the cooled state orders at 11 K, against 13 K in mean field. Since that state isn't the collinear order that was calculated, neither of its temperatures is given as a value. Couplings from small turns may not hold so far from the calculated order, so they suggest only that turning some spins would lower it.", "The response is on a k-mesh of 140 points, with a smearing of 0.05 eV.", "The remaining notes are on the crystal's structure and ground state.", "In its magnetic order, a distortion strains the crystal by up to 0.8% and shifts atoms by up to 0.05 Å, which is averaged out in the structure that is given.", "Without a U, the gap in r²SCAN of a compound with moments on an open d shell can be several times too narrow.", "By the formula's charges, its Ir has four 5d electrons, and in an octahedron spin–orbit coupling usually leaves such an ion with no moment (J = 0). So the real crystal may well have no moments on Ir, and no order of them. In our tests K₂OsBr₆ and Ba₂YIrO₆ kept their moments even with the coupling, though both are really non-magnetic (Warzanowski et al., doi:10.1103/PhysRevB.108.125120, 2023; and Hammerath et al., arXiv:1707.06027, 2017)."]}, "run_times": {"this_property": ["r²SCAN single point (20 atoms, 75 k-points, spin-polarised, light settings): 12 s on 16 vCPUs (AMD EPYC).", "r²SCAN single point with exchange couplings (20 atoms, 140 k-points, spin-polarised): 10 min on 16 vCPUs (Intel Xeon).", "UppASD, classical Heisenberg Monte Carlo temperature scan with the model's ground state (2 spins and 104 couplings per cell, supercells of some thousands of spins): 96 s on 2 vCPUs (AMD EPYC).", "Together these used 2.9 vCPU-hours."]}}